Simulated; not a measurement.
{"formula": "Ba4Bi2O", "space_group": "I4mm", "property": "refractive index and optical absorption", "method": {"name": "r²SCAN+rVV10 by independent particles, moved to HSE06's gap, without excitons, local fields, phonons or spin–orbit coupling", "program": "dft", "known_error": "In our test on PbTe, whose gap spin–orbit coupling nearly closes, this method falsely made it a solar cell of 28% efficiency."}, "notes": ["If p, d or f levels of Bi form a band edge, spin–orbit coupling mixes them, which can shrink the spread between polarisations.", "The onsets share the error of HSE06's gap. In our tests on 56 compounds of Tl, Pb or Bi, HSE06 without spin–orbit coupling missed the measured gap by 0.5 eV on average, and was usually too wide.", "Coordinates of k are in the reciprocal axes of the conventional cell.", "The remaining notes are on the crystal's structure and ground state.", "The ground state's two gaps alone don't show whether spin–orbit coupling has inverted the bands.", "Without spin–orbit coupling, the gap in r²SCAN+rVV10 of a compound of Pb, Bi or Po can be far wider than the real one, as it is in PbTe and Bi₂Te₃.", "With spin–orbit coupling a gap in r²SCAN+rVV10 is usually too narrow, unless the bands are inverted, so it needn't be nearer the real one than the gap without."], "caution": "Some of these results are doubtful; see the notes after them.", "values": {"refractive_index_at_long_wavelengths": 2.97, "electronic_permittivity": 8.84, "refractive_index_at_589_nm": 3.67, "refractive_index_at_589_nm_by_polarisation": {"across c": 3.5, "along c": 3.98}, "birefringence_at_long_wavelengths": 0.068, "birefringence_at_589_nm": 0.48, "abbe_number": null, "onset_of_direct_absorption_at_1_per_μm_eV": 1.09, "onset_above_band_gap_eV": 0.03, "onset_of_direct_absorption_at_10_per_μm_eV": 1.95, "direct_absorption_at_589_nm_per_μm": 16, "efficiency_of_an_ideal_solar_cell_0.5_μm_thick_by_direct_absorption_percent": 30.9}, "structure": {"cell": {"a": 5.26, "c": 18.766}, "sites": [["Ba", "2a", 0, 0, 0], ["Ba", "2a", 0, 0, 0.3436], ["Ba", "4b", 0, 0.5, 0.1632], ["Bi", "2a", 0, 0, 0.5276], ["Bi", "2a", 0, 0, 0.8024], ["O", "2a", 0, 0, 0.144]], "relaxed_in": "r²SCAN+rVV10", "starting_structure": "a calculated one from the Materials Project"}, "ground_state": {"method": "r²SCAN+rVV10", "program": "dft", "energy_above_hull_meV_per_atom": 0, "magnetic_order": "none"}, "notes_on_the_results": {"notes": ["Spin–orbit coupling takes much of HSE06's gap, so this spectrum, which lacks it, may be far from the real one.", "Every transition is moved up by 0.21 eV, which makes the least direct gap 1.07 eV, as in HSE06. That is also its band gap.", "The transition across r²SCAN+rVV10's least direct gap, at the zone-boundary point k = (0, 0, 1), is allowed: its Kane energy 2|p|²/m is 3.1 eV, as a mean over polarisations (4.6 across c and 0.00 along c). That is summed over the 2 transitions within about 0.03 eV of the lowest.", "Some polarisation reaches 1 per μm at 1.08 eV, and at 1.68 eV all of them do, a spread of 0.60 eV. By axis, it is first reached at 1.08 eV across c and 1.68 eV along c.", "Up to 8 eV, the mean ε₂, smoothed, has peaks of 11 at 2.7 eV and 8.9 at 4.3 eV.", "Light of 589 nm lies above the direct gap, so the index there is the real part of a complex one, which we haven't tested and which can change fast with the wavelength. The mean index rises by 0.0971 from 656 to 486 nm, for an Abbe number of 27.4, which doesn't count, since the crystal absorbs at or near those wavelengths.", "Sunlight (AM1.5G) offers 44.9 mA/cm² above the band gap of 1.07 eV, of which a film 500 nm thick on a mirror, with no reflection at its front, absorbs 43.3. With only the radiative loss of a perfect absorber with that gap, a film's efficiency would be 30.9%.", "Spin–orbit coupling, which is left out, narrows the least direct gap by 0.58 eV, and may move the onsets by as much. A solar cell's efficiency could be far from this one.", "Spin–orbit coupling may invert these bands, which would make this spectrum's edge false."]}, "run_times": {"this_property": ["HSE06 single point with band energies (7 atoms, 75 k-points, bands at 1 k-point): 44 s on 16 vCPUs (AMD EPYC).", "r²SCAN+rVV10 single point with independent-particle optics, 2 runs (7 atoms, 147 k-points): 31 s (1 k-point for the optics, 33 empty bands) and 1.9 min (65 empty bands) on 4 vCPUs (AMD EPYC).", "Together these used 21 vCPU-minutes."]}}